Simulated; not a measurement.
{"formula": "Co2CuSnGe", "space_group": "Pmma", "property": "relaxed structure and formation energy", "method": {"name": "r²SCAN", "program": "dft", "known_error": "On magnetic metals in our tests, it missed measured formation enthalpies by 0.08 eV per atom and volumes by 2% on average. Its competing phases and elements may have used any of our builds. Put on one zero, their energies agreed within 0.13 meV per atom in nine of ten, but about one magnetic run in fifty ended in another state."}, "notes": ["A learned potential took the relaxation's first steps, and DFT finished it. No distortion of lower symmetry was looked for, except any that an order of spins or orbitals brings, so the crystal may be unstable against one.", "The values with spin–orbit coupling rest on a further run, with no atom moved and the spins started along c. All the others leave it out.", "The hull is built from a list of measured and predicted phases of these elements, in the same method. Most of those were relaxed by a learned potential and then loosely by DFT, which in a few left the potential's cell as it was.", "In our tests the cohesive energies of 22 transition metals missed by 0.4 eV per atom on average, and a compound carries its elements' errors in proportion.", "The states at the Fermi level are averaged over about 0.1 eV.", "A label such as Co1 counts that element's sites, in the structure's order.", "Our list of phases has no other structure of this formula, so none was compared.", "r²SCAN puts the magnetic metals Cr, Fe and Co too low in energy beside many of their compounds, so one that has been made can seem unstable, most of all where that element is among its competing phases. In our tests, the formation energies of CoSb, Co₂P, Zr₂Co, HfCo₂, FeGe, FeSi and Cr₃Si lay about 0.1 to 0.2 eV per atom above measured ones, but those of Pt's alloys with Cr or Fe (CrPt₃, FePt, FePt₃ and Fe₃Pt) lay about as far below. r²SCAN puts grey tin, the reference for Sn, about 0.1 eV per atom too far below white tin, the metal (against the real difference in Mehl et al., arXiv:2010.07168). So a metal's formation energy can be about 0.1 eV too high for each Sn atom, as our fit to measured intermetallics also finds, with a wide scatter. That changes its energy above the hull only where elemental Sn is a competing phase.", "r²SCAN can give a metal moments that are too large, or that the real one lacks, and can choose the wrong order."], "caution": "Some of these results are doubtful; see the notes after them.", "values": {"formation_energy_eV_per_atom": 0.006, "energy_above_hull_meV_per_atom": 47, "cohesive_energy_eV_per_atom": 4.09, "band_gap_eV": 0.0, "states_at_fermi_level_per_eV_per_atom": 0.44, "unenhanced_sommerfeld_coefficient_mJ_per_K2_per_mol_of_atoms": 1.05, "density_g_per_cm3": 8.9, "volume_Å3_per_atom": 13.9, "magnetic_order": "ferromagnetic", "kind_of_order_is_decided_in_this_method": false, "net_moment_μB_per_formula_unit": 1.11, "formation_energy_with_spin_orbit_eV_per_atom": 0.006, "band_gap_with_spin_orbit_eV": 0.0, "states_at_fermi_level_with_spin_orbit_per_eV_per_atom": 0.44, "dimensions_of_bonding": 3, "is_polar": false, "nearest_neighbours_Å": {"Co–Ge": 2.3, "Cu–Cu": 2.49, "Co–Sn": 2.58}, "neighbours": {"Co1": "2 Ge at 2.36 Å, 4 Co (2 at 2.49 and 2 at 2.73 Å) and 4 Sn at 2.58 Å", "Co2": "3 Ge (1 at 2.30 and 2 at 2.53 Å), 2 Sn at 2.58 Å, 4 Cu at 2.59 Å and 2 Co at 2.73 Å", "Cu": "2 Cu at 2.49 Å, 4 Co at 2.59 Å, 2 Sn at 2.77 Å and 4 Ge at 2.77 Å", "Sn": "6 Co at 2.58 Å, 2 Cu at 2.77 Å and 2 Sn at 3.07 Å", "Ge": "5 Co (1 at 2.30, 2 at 2.36 and 2 at 2.53 Å) and 4 Cu at 2.77 Å"}, "shortest_distances_of_other_pairs_Å": {"Sn–Ge": 3.42, "Ge–Ge": 3.7}, "lowest_mixture_of_other_formulas": [{"formula": "CoGe", "space_group": "Pnma", "share_of_atoms": 0.4, "formation_energy_eV_per_atom": -0.104, "structure_is_by_analogy": true}, {"formula": "Co", "share_of_atoms": 0.2}, {"formula": "Cu", "share_of_atoms": 0.2}, {"formula": "Sn", "share_of_atoms": 0.2}], "energy_above_that_mixture_meV_per_atom": 47}, "structure": {"cell": {"a": 4.987, "b": 4.136, "c": 6.741}, "sites": [["Co", "2a", 0, 0, 0], ["Co", "2e", 0.25, 0, 0.3611], ["Cu", "2d", 0, 0.5, 0.5], ["Sn", "2f", 0.25, 0.5, 0.1329], ["Ge", "2e", 0.25, 0, 0.7023]], "relaxed_in": "r²SCAN", "before_relaxation": {"source": "a calculated one, made by putting other elements into a structure from the Materials Project or the Crystallography Open Database and relaxing it with the learned potential PET-OMat", "space_group": "Pmma", "cell": {"a": 5.05, "b": 4.2, "c": 6.764}, "sites": [["Co", "2a", 0, 0, 0], ["Co", "2e", 0.25, 0, 0.3613], ["Cu", "2d", 0, 0.5, 0.5], ["Sn", "2f", 0.25, 0.5, 0.1323], ["Ge", "2e", 0.25, 0, 0.7016]]}}, "notes_on_the_results": {"notes": ["Another state ties with parallel spins, which are shown by convention.", "The formation energy is relative to ferromagnetic fcc Co (lower in r²SCAN than its usual form), fcc Cu, grey Sn and diamond Ge.", "The magnetic order is undecided, since the lowest states are too close to rank with confidence."]}, "run_times": {"relaxation_and_ground_state": ["The learned potential PET-OMat, first guess at the structure, which DFT may not use (10 atoms): 10 s on 4 vCPUs (AMD EPYC).", "r²SCAN single point, 6 runs (10 atoms): from 12 s (320 k-points, light settings) to 41 s (320 k-points, spin-polarised, light settings) on 4 vCPUs, summing to 2.6 min.", "r²SCAN single point, 16 runs (spin-polarised): from 12 s (10 atoms, 320 k-points, light settings) to 1.7 min (40 atoms, 96 k-points, light settings) on 16 vCPUs (AMD EPYC), summing to 8.7 min.", "r²SCAN relaxation, 4 runs (spin-polarised): from 21 s (10 atoms, 280 k-points, 6 steps) to 76 s (20 atoms, 336 k-points, 4 steps) on 16 vCPUs, summing to 3.5 min.", "r²SCAN single point (10 atoms, 320 k-points, spin-polarised, light settings): 81 s on 16 vCPUs (AMD EPYC).", "r²SCAN single point (10 atoms, 320 k-points, spin-polarised, light settings): 77 s on 4 vCPUs (AMD EPYC).", "r²SCAN single point with band energies (10 atoms, 672 k-points, bands at 282 k-points, spin-polarised): 25 s on 16 vCPUs (AMD EPYC).", "r²SCAN single point with density of states (10 atoms, 180 k-points, 1,440-point k-mesh for the density of states, spin-polarised): 21 s on 16 vCPUs (AMD EPYC).", "r²SCAN+SOC single point with density of states (10 atoms, 180 k-points, 1,440-point k-mesh for the density of states): 75 s on 16 vCPUs (AMD EPYC).", "Together these used 4.4 vCPU-hours."]}}